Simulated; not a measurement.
{"formula": "ZrSe2Br2", "space_group": "P-1", "property": "refractive index and optical absorption", "method": {"name": "r²SCAN+rVV10 by independent particles, moved to HSE06's gap, without excitons, local fields, phonons or spin–orbit coupling", "program": "dft", "known_error": "In our tests on 54 crystals with direct gaps over 1.2 eV, it missed the refractive index measured below the gap by 3% on average, while Abbe numbers were about a quarter too high, and absorption near the edge was often only half the measured."}, "notes": ["Local fields would lower the index and the absorption most for light polarised perpendicular to its layers. In our tests on four layered semiconductors, that index less the one within the layers was 0.2 to 0.6 too high, so a large birefringence may be half the real one, and a small one many times too small or of the wrong sign.", "The onsets share the error of HSE06's gap. In our tests on 150 semiconductors to which it gave 1 to 4 eV, HSE06 missed the measured gap by 0.3 eV on average, and was up to about 1 eV too narrow in ionic ones.", "Coordinates of k are in the reciprocal axes of the conventional cell.", "The remaining notes are on the crystal's structure and ground state.", "The gap in r²SCAN+rVV10 is typically 20 to 30% too narrow, by our tests."], "caution": "Some of these results are doubtful; see the notes after them.", "structure": {"cell": {"a": 6.796, "b": 7.089, "c": 7.319, "alpha": 67.98, "beta": 68.22, "gamma": 61.37}, "sites": [["Zr", "2i", 0.1392, 0.2179, 0.0011], ["Se", "2i", 0.0787, 0.5836, 0.6758], ["Se", "2i", 0.2556, 0.468, 0.1191], ["Br", "2i", 0.1762, 0.9847, 0.7596], ["Br", "2i", 0.4056, 0.8578, 0.2406]], "relaxed_in": "r²SCAN+rVV10", "starting_structure": "a calculated one from the Alexandria database"}, "values": {"refractive_index_at_long_wavelengths": 2.44, "electronic_permittivity": 5.96, "refractive_index_at_589_nm": 2.71, "refractive_index_at_589_nm_by_polarisation": {"at 44° from c": 2.66, "at 44° from a": 2.73, "at 26° from b": 2.76}, "birefringence_at_long_wavelengths": 0.133, "birefringence_at_589_nm": 0.102, "abbe_number": null, "onset_of_direct_absorption_at_1_per_μm_eV": 2.12, "onset_above_band_gap_eV": 0.09, "onset_of_direct_absorption_at_10_per_μm_eV": 3.42, "direct_absorption_at_589_nm_per_μm": 0.74, "efficiency_of_an_ideal_solar_cell_0.5_μm_thick_by_direct_absorption_percent": 18.4}, "ground_state": {"method": "r²SCAN+rVV10", "program": "dft", "energy_above_hull_meV_per_atom": 0, "magnetic_order": "none"}, "notes_on_the_results": {"notes": ["Every transition is moved up by 0.56 eV, which makes the least direct gap 2.08 eV, as in HSE06. The band gap in HSE06 is 2.03 eV, and without phonons nothing is absorbed between the two.", "The transition across r²SCAN+rVV10's least direct gap, at a point near k = (0.45, 0.3, −0.13), is weak: its Kane energy 2|p|²/m is 0.07 eV, as a mean over polarisations. The first transition at that point whose mean Kane energy is 1 eV or more lies 2.45 eV higher.", "Some polarisation reaches 1 per μm at 2.09 eV, and at 2.35 eV all of them do, a spread of 0.26 eV. The first polarisation lies at 26° from c and the last at 43° from b, 55° apart.", "Up to 9 eV, the mean ε₂, smoothed by 0.1 eV, has peaks of 1.5 at 2.8 eV and 9.6 at 5.2 eV.", "Light of 589 nm lies above the direct gap, so the index there is the real part of a complex one, which we haven't tested and which can change fast with the wavelength. The mean index rises by 0.1829 from 656 to 486 nm, for an Abbe number of 9.4, which doesn't count, since the crystal absorbs at or near those wavelengths.", "Sunlight (AM1.5G) offers 13.9 mA/cm² above the band gap of 2.03 eV, of which a film 500 nm thick on a mirror, with no reflection at its front, absorbs 11.6 by direct transitions. With only the radiative loss of a perfect absorber with that gap, a film's efficiency would be 18.4%."]}, "run_times": {"this_property": ["HSE06 single point with band energies (10 atoms, 60 k-points, bands at 11 k-points): 56 s on 16 vCPUs (Intel Xeon).", "r²SCAN+rVV10 single point with independent-particle optics (10 atoms, 4×4×4 k-mesh, 118 bands, k·p interpolation between the k-points): 59 s on 4 vCPUs (Intel Xeon).", "r²SCAN+rVV10 single point with independent-particle optics (10 atoms, 4×4×4 k-mesh, 1 k-point for the optics, 29 empty bands): 41 s on 4 vCPUs (Intel Xeon).", "Together these used 22 vCPU-minutes."]}}